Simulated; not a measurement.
{"formula": "Au4Al3Sn", "space_group": "Pmm2", "property": "optical response and colour of a metal", "method": {"name": "r²SCAN", "program": "dft", "known_error": "In our tests on 21 metals, its reflectance near 633 nm missed the measured one by 4 percentage points in the median, but by 19 to 28 in copper, TiN and AuAl₂, and in an earlier test by 38 in VN."}, "notes": ["The spectrum is that of independent particles, without local fields or spin–orbit coupling. The free electrons' damping isn't calculated, but taken as 0.1 eV. The transitions between bands are smeared by 0.1 eV, and their lifetimes, which would smooth peaks and dips, are left out.", "A reflectance is a flat surface's at normal incidence, and the colour is that of its mirror reflection in daylight. They and ε are means over polarisations. The film is free-standing and has that mean ε, and the sunlight is AM1.5G. The sphere is far smaller than the wavelength, and a value for a range is a mean over photon energy.", "r²SCAN puts the filled d bands of Au too high, so any transitions from them begin too low, in a true metal by some tenths of an eV.", "The lowest plasmon is taken as the first energy at which ε₁ rises through zero with an ε₂ under 2, or under 5 if that zero is sharp. The strongest peak of energy loss can lie far higher. Over 8 eV ε₁ often grazes zero, so the plasmon can be many eV wide, and another zero could have counted. Its energy hasn't been tested against measurement."], "structure": {"cell": {"a": 3.382, "b": 4.177, "c": 10.303}, "sites": [["Au", "1a", 0, 0, 0], ["Au", "1b", 0, 0.5, 0.1988], ["Au", "1c", 0.5, 0, 0.4858], ["Au", "1d", 0.5, 0.5, 0.6691], ["Al", "1a", 0, 0, 0.7231], ["Al", "1b", 0, 0.5, 0.4448], ["Al", "1c", 0.5, 0, 0.2391], ["Sn", "1d", 0.5, 0.5, 0.9308]], "relaxed_in": "r²SCAN", "starting_structure": "a guess, made by putting other elements into another crystal's structure, and relaxing or resizing it with learned potentials"}, "values": {"unscreened_plasma_energy_of_free_electrons_eV": 6.83, "least_unscreened_plasma_energy_over_polarisations_eV": 5.19, "polarisation_of_plasmon_and_onset": "along a", "lowest_plasmon_eV": 11.53, "interband_onset_eV": null, "reflectance_percent": {"450 nm": 69, "550 nm": 70, "633 nm": 71, "650 nm": 72}, "permittivity_at_633_nm": {"ε1": -15, "ε2": 22}, "interband_ε2": {"0.5 eV": 105, "0.75 eV": 65, "1 eV": 51, "1.25 eV": 33, "1.5 eV": 26, "2 eV": 21, "3 eV": 13, "5 eV": 4.1}, "plasmonic_quality_−ε1/ε2_at_633_nm": 0.71, "colour_CIELAB": {"L*": 87, "a*": 0, "b*": 1, "C*": 1}, "sunlight_absorbed_by_an_opaque_piece_percent": 24, "daylight_through_a_10_nm_film_percent": 18, "width_of_hyperbolic_range_eV": 0.0, "absorption_of_a_small_sphere_in_water_um2_per_um3": {"400 to 700 nm": 12, "700 to 1350 nm": 2.9}, "mean_interband_ε2_from_800_to_2500_nm": 51}, "ground_state": {"method": "r²SCAN", "program": "dft", "energy_above_hull_meV_per_atom": 102, "magnetic_order": "none"}, "notes_on_the_results": {"notes": ["The free electrons' plasma energy is 6.83 eV (7.6 along a, 7.4 along b and 5.2 along c). The plasmon is given for light polarised along a, where the crystal conducts best. With the transitions between bands, the lowest plasmon lies at 11.53 eV, where that polarisation's ε₁ rises through zero and ε₂, with the free electrons' part, is 1.5.", "For light polarised along a, the ε₂ of the transitions between bands is already over 1 at 0.3 eV, the lowest energy that is looked at, so no onset is given. A clear window, in which it stays under 1 just above the plasmon, is looked for only where the plasmon lies under 5 eV.", "At 633 nm, by axis, ε is −26 + 18i along a, −14 + 19i along b and −5.7 + 28i along c. Depending on the polarisation, it reflects 82% along a, 70% along b and 63% along c, a contrast of 19 points.", "The absorption of a small sphere of it in water has no strong, clear peak between 0.5 and 5 eV, but rises to 134 μm² per μm³ by 5 eV. The sphere's plasmon needs ε₁ near −3.5 and a small ε₂."]}, "run_times": {"this_property": ["r²SCAN single point with independent-particle optics (8 atoms, 378 k-points, 189-point k-mesh for the optics, 96 bands, k·p interpolation between the k-points): 2.2 min on 4 vCPUs (Intel Xeon)."]}}